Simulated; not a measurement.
{"formula": "Y2TiPt4Si3", "space_group": "P-4m2", "property": "plasma frequency and Fermi velocity", "method": {"name": "r²SCAN", "program": "The DFT code and BoltzTraP2 26.3.1", "known_error": "In our tests on 28 metals, its plasma frequencies missed the measured ones by 13% in the median and were mostly too high, most of all in the magnets Fe and FeSn, at 1.7 and 2.6 times the measured."}, "notes": ["BoltzTraP2 interpolated the bands from 429 irreducible k-points. The sums over the Fermi surface are at 300 K, without spin–orbit coupling. The plasma frequency is Drude's, unscreened. All electrons are taken to have one mean free path λ, which isn't calculated. Correlations that make electrons heavier are left out.", "These are the figures of the magnetic order that is given, and can change much with that order."], "caution": "The crystal's structure or ground state is in some doubt; see the notes after the results.", "values": {"plasma_frequency_eV": 2.62, "rms_fermi_velocity_1e5_m_per_s": 2.55, "resistivity_times_mean_free_path_1e-16_ohm_m2": 20.6, "lowest_plasma_frequency_eV": 1.65, "highest_plasma_frequency_eV": 2.99, "resistivity_times_mean_free_path_along_best_axis_1e-16_ohm_m2": 15.7, "resistivity_times_mean_free_path_along_worst_axis_1e-16_ohm_m2": 54.8}, "structure": {"cell": {"a": 4.097, "c": 10.48}, "sites": [["Y", "2g", 0, 0.5, 0.2602], ["Ti", "1a", 0, 0, 0], ["Pt", "1c", 0.5, 0.5, 0.5], ["Pt", "1d", 0, 0, 0.5], ["Pt", "2g", 0, 0.5, 0.8596], ["Si", "1b", 0.5, 0.5, 0], ["Si", "2g", 0, 0.5, 0.6348]], "relaxed_in": "r²SCAN", "starting_structure": "a calculated one from the Alexandria database"}, "ground_state": {"method": "r²SCAN", "program": "dft", "energy_above_hull_meV_per_atom": 59, "magnetic_order": "antiferromagnetic", "kind_of_order_is_decided_in_this_method": false}, "notes_on_the_results": {"notes": ["The plasma frequency is 2.99 eV in the ab plane and 1.65 along c, with a root mean square of 2.62. On their own k-mesh, these sums have 0.71 states per eV and atom at the Fermi level.", "The resistivity times λ is 15.7 × 10⁻¹⁶ Ω m² in the ab plane and 54.8 along c, with a harmonic mean of 20.6.", "The remaining notes are on the crystal's structure and ground state.", "The magnetic order is undecided, since the lowest states are too close to rank with confidence. DFT often gives a metal weak moments that the real one lacks, so this one's may not be real.", "Spin–orbit coupling takes the ground state's largest spin moment from 0.29 to 0.16 μB."]}, "run_times": {"this_property": ["r²SCAN single point with band energies, 8 runs (20 atoms, 288 k-points, spin-polarised): from 45 s (bands at 40 k-points) to 3.5 min (bands at 320 k-points) on 16 vCPUs (AMD EPYC), summing to 16 min.", "BoltzTraP2, band interpolation and Boltzmann transport, 4 runs (20 atoms, 28 bands): from 5 s (77 irreducible k-points) to 9 s (162 irreducible k-points) on 4 vCPUs (Intel Xeon), summing to 27 s.", "Together these used 4.4 vCPU-hours."]}}